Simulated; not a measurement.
{"formula": "MgCd2O3", "space_group": "Cc", "property": "lattice thermal conductivity", "of": {"temperature_K": 300}, "method": {"name": "the phonons' Boltzmann equation with three-phonon, four-phonon and isotope scattering, and wave-like tunnelling between branches, on forces from r²SCAN", "program": "The DFT code, phono3py 4.13 and FourPhonon 1.3, with our own scripts for the force constants", "known_error": "In our test of r²SCAN near 300 K on 44 crystals that are bonded in three dimensions, it lay typically 13% above single crystals' measured values and 50% above polycrystals', and one in ten was off by a factor of 2."}, "notes": ["Mg and Cd are ordered here on sites with like surroundings, over which a real sample may mix them at random. The conductivity is the ordered model's. Scattering by disorder is left out, so the disordered alloy's may be several times lower, above all where it mixes unlike masses.", "The conductivity is a mean over directions, for the perfect lattice as it is at 0 K, whether or not that survives to this temperature.", "The force constants were fitted to the forces in 142 randomly displaced supercells, with Born charges found by perturbation theory with r²SCAN.", "The strongest bonds set the cubic forces' share, which says little of a loosely held atom.", "The carriers' medians are weighted by the heat that each mode carries, and that of the free path needn't be the product of the other two. These medians follow whichever modes still carry the heat, so more scattering can raise them.", "Branches are counted from the lowest at each wavevector.", "The phonons' mesh has 810 wavevectors, and a listed mode's share of the heat is that of all its equivalent wavevectors together. The modes nearest Γ also stand for the longer waves that the mesh misses, so their shares, and those of the lowest frequencies, depend on the mesh.", "Tunnelling between branches is in the conductivity, and is left out of the shares of the heat and of the medians.", "An element's sites are numbered in the order in which the structure lists them.", "Wavevectors q are in the reciprocal axes of the conventional cell. After ≡ comes the shortest equivalent one.", "The remaining notes are on the crystal's structure and ground state.", "The gap of an oxide of Zn, Cd, In or tetravalent Sn in r²SCAN is often half the real one."], "caution": "The crystal's structure or ground state is in some doubt; see the notes after the results.", "structure": {"cell": {"a": 5.968, "b": 10.457, "c": 5.924, "beta": 108.53}, "sites": [["Mg", "4a", 0, 0.0795, 0], ["Cd", "4a", 0.0026, 0.2433, 0.4986], ["Cd", "4a", 0.4964, 0.0841, 0.4985], ["O", "4a", 0.1088, 0.0676, 0.3522], ["O", "4a", 0.1174, 0.2349, 0.8893], ["O", "4a", 0.1526, 0.4147, 0.3887]], "relaxed_in": "r²SCAN", "starting_structure": "a calculated one from the Alexandria database"}, "values": {"conductivity_W_per_m_K": 8.0, "conductivity_by_axis_W_per_m_K": {"a": 8.7, "b": 7.1, "c": 8.6}, "principal_conductivities_W_per_m_K": [7.1, 8.2, 8.9], "isotopically_pure_conductivity_W_per_m_K": 8.2, "conductivity_in_100_nm_grains_W_per_m_K": 4.6, "conductivity_by_axis_within_one_100_nm_grain_W_per_m_K": {"a": 4.8, "b": 3.9, "c": 5.1}, "frequency_below_which_heat_is_carried_in_100_nm_grains_cm-1": {"50%": 55, "90%": 139}, "percent_of_heat_by_the_lowest_three_branches_in_100_nm_grains": 62, "lattice_thermal_diffusivity_mm2_per_s": 3.5, "isochoric_heat_capacity_MJ_per_m3_K": 2.3, "heat_carriers": {"median_free_path_nm": 71, "median_speed_km_per_s": 2.4, "median_lifetime_ps": 28, "percent_of_heat_capacity_that_carries_half_the_heat": 0.85}, "frequency_below_which_heat_is_carried_cm-1": {"50%": 44, "90%": 105}, "percent_of_heat_by_frequency_cm-1": {"0 to 25": 12, "25 to 50": 47, "50 to 75": 22, "75 to 100": 8, "100 to 125": 4, "125 to 150": 2, "150 to 175": 0, "175 to 200": 0, "200 to 225": 2, "over 225": 3}, "percent_of_heat_by_branch": {"1": 21, "2": 32, "3": 23, "4": 4, "5": 3, "6": 3, "7 to 36": 15}, "modes_that_carry_the_most_heat": [{"branch": 3, "at": "q = (1/9, 0, 0)", "equivalent_wavevectors": 2, "frequency_cm-1": 38, "speed_km_per_s": 5.6, "lifetime_ps": 80, "percent_of_heat": 3.4}, {"branch": 3, "at": "q = (0, 0, 1/9)", "equivalent_wavevectors": 2, "frequency_cm-1": 37, "speed_km_per_s": 5.2, "lifetime_ps": 75, "percent_of_heat": 2.8}, {"branch": 2, "at": "q = (0, 1/5, 0)", "equivalent_wavevectors": 2, "frequency_cm-1": 21, "speed_km_per_s": 3.2, "lifetime_ps": 180, "percent_of_heat": 2.5}, {"branch": 3, "at": "q = (1/9, 1/5, 0)", "equivalent_wavevectors": 4, "frequency_cm-1": 46, "speed_km_per_s": 4.8, "lifetime_ps": 45, "percent_of_heat": 2.5}, {"branch": 2, "at": "q = (1/9, 1/5, 0)", "equivalent_wavevectors": 4, "frequency_cm-1": 26, "speed_km_per_s": 3.4, "lifetime_ps": 90, "percent_of_heat": 2.5}, {"branch": 3, "at": "q = (0, 1/5, 0)", "equivalent_wavevectors": 2, "frequency_cm-1": 32, "speed_km_per_s": 5.0, "lifetime_ps": 72, "percent_of_heat": 2.5}, {"branch": 3, "at": "q = (0, 1/5, 1/9)", "equivalent_wavevectors": 4, "frequency_cm-1": 44, "speed_km_per_s": 4.7, "lifetime_ps": 42, "percent_of_heat": 2.1}, {"branch": 2, "at": "q = (0, 1/5, 1/9)", "equivalent_wavevectors": 4, "frequency_cm-1": 26, "speed_km_per_s": 3.4, "lifetime_ps": 74, "percent_of_heat": 2.0}], "heat_capacity_weighted_anharmonic_linewidth_percent_of_frequency": 1.2, "cubic_forces_at_classical_thermal_displacements_percent_of_harmonic": 22, "four_phonon_percent_of_heat_carrying_phonons_scattering": 11, "tunnelling_percent_of_conductivity": 2}, "ground_state": {"method": "r²SCAN", "program": "dft", "energy_above_hull_meV_per_atom": 108, "magnetic_order": "none"}, "notes_on_the_results": {"notes": ["The direction of the lowest principal value lies along b.", "The conductivity would be 13% higher without four-phonon scattering, and 2% lower in the relaxation-time approximation.", "Our own correction for the longest sound waves, which phono3py's mesh samples poorly, gives 13% of the conductivity.", "The grains' walls are taken to scatter every phonon. The conductivity in grains includes 0.17 W/(m K) of tunnelling, which was calculated again with the walls' scattering added to the modes' widths. The values by axis within one grain include tunnelling.", "By the fitted force constants, the lowest optical mode at Γ is 59 cm⁻¹, moving the atoms mostly along a, with 87% of its kinetic energy on Cd (48% on Cd2 and 39% on Cd1) and 10% on O; and the lowest mode of the waves that double the cell, at the zone-boundary point q = (1, 0, 0) ≡ (0, 1, 0), is 42 cm⁻¹, with 83% of its kinetic energy on Cd (75% on Cd2) and 13% on O. A mode can be low because its atoms are heavy, so these shares needn't show which atom is held most loosely.", "A separate calculation of its harmonic spectrum, by frozen waves, found no imaginary mode at its own wavevectors.", "The remaining notes are on the crystal's structure and ground state.", "Another structure of this formula, one from Alexandria in space group Cmc2_1, lies 23 meV per atom below the crystal."]}, "run_times": {"this_property": ["Drawing of randomly displaced supercells: 2 s on 4 vCPUs (AMD EPYC).", "r²SCAN single point, 114 runs: from 8 s (60 atoms, 6 k-points) to 22 s (60 atoms, 16 k-points) on 16 vCPUs (AMD EPYC), summing to 23 min.", "r²SCAN single point, 32 runs: from 16 s (36 atoms, 9 k-points) to 28 s (48 atoms, 2×2×2 k-mesh) on 4 vCPUs (AMD EPYC), summing to 12 min.", "r²SCAN DFPT permittivity and Born charges with their ground state (12 atoms, 135 k-points, 525-point k-mesh for the density and further k-points of its own for the field's response): 3.4 min on 16 vCPUs (AMD EPYC).", "phono3py and FourPhonon, phonon Boltzmann transport with three-phonon scattering and randomly sampled four-phonon processes, after a fit of force constants to given forces (12 atoms, 810 three-phonon q-points): 9.7 min on 16 vCPUs (AMD EPYC).", "Together these used 10 vCPU-hours."]}}